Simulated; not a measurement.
{"fragment": "NiCl", "formula": "NiCl", "covered_by": "N(CH3)2*, 4 in the cell, or 3.8 a nm²", "face": "δ-Ni₂Si(100)", "about": "Part of a network of reactions for the thermal atomic layer deposition of Ni2Si on itself. The slab was cut from the crystal at rev-vdW-DF2's lattice (a = 5.016, b = 3.715, c = 7.040 Å), and is 6.9 Å thick, with its lowest 44% of atoms held and Ni outermost. In rev-vdW-DF2 it had the lowest surface energy, by only 1 to 3%, of 57 endings of 9 low-index faces that aren't polar, each in its smallest cell, at chemical potentials midway between those of the film's equilibria with its two neighbouring solids. In rev-vdW-DF2's tests of this slab with Cl, CO and an adatom, a finer k-mesh than the energies' moved an energy of adsorption by up to 0.007 eV (0.5%), a wider cell (where the site was the same) by 0.009 eV (0.7%), and more held layers by 0.07 eV (5.0%), where the percentages are of those energies' mean size. The film is taken to be this form of the crystal, though it may grow in another, or be amorphous.", "method": "Plane-wave PAW DFT in our DFT code. rev-vdW-DF2 made the structures and vibrations, from starts that learned potentials proposed, and r²SCAN+rVV10, optB88-vdW and RPBE are single points on those structures. optB88-vdW is close kin to rev-vdW-DF2, so their agreement shows little. RPBE has no dispersion, so it binds large fragments too weakly, to the slab and to each other. A star marks what is adsorbed. Energies are electronic, with no zero-point energy unless they say so. PET-MAD ran with D3 dispersion. The slab is Ni48Si24, with its lowest 32 atoms held, in a cell of 1.05 nm² by 25 Å, with a dipole correction. Its k-mesh is 2×2 shifted for structures and 3×3 for energies, which are extrapolated from a Gaussian smearing of 0.2 eV. Each energy had a search for lower electronic states. rev-vdW-DF2's also tested for a magnet, and the other methods have spin only where it found one. In a bond or a structure the slab's atoms are marked (s) and the layer's (l), and z is from the slab's highest atom under the layer alone. Atoms count as bonded within 1.22 times the sum of their covalent radii plus 0.1 Å, and hollows of different stacking aren't told apart. Wavenumbers are with the slab held still, so by the reduced mass the stretch of a bond to one of its atoms is too low, by up to about half where that atom is much the lighter. The layer is held still too, so the stretch of a heavy atom's bond to one of its light atoms can be several times too low. The layer's copies are spectators, and whatever the equation names is added to them. Every structure has that same count, which stay whole on the slab but are arranged anew, and its energy is taken against the layer alone, as its own search arranged it, which needn't be the lowest way. What is added can squeeze the spectators into the rest of a small cell, which can cost more than on a wide face at this coverage. Only a metal atom that is added, bare or in a complex, may bond to spectators, and not if one of its ligands is their like. Any other bond to one counts as another species, and so as another step. Whether such a layer would form, or last at a process's temperature, isn't tested here.", "the_layer_alone_in_rev-vdW-DF2": {"copies_by_their_bonds": {"N to 1 Ni and 1 Si": 2, "N to 2 Ni": 2}}, "known_errors": ["Against 9 binding energies of H, O and small molecules on Ru, Rh and Ir, derived from measurements, the mean absolute error was 0.33 eV (29% of the mean size) in rev-vdW-DF2, 0.49 (43%) in r²SCAN+rVV10, 0.33 (29%) in optB88-vdW and 0.29 (25%) in RPBE. In rev-vdW-DF2, all of them were too strong. RPBE's error is mostly that of NH₃ and two alkanes, which it binds too weakly or not at all. In rev-vdW-DF2, 7 differences between them of over 0.2 eV (0.61 on average) were 25% off, and 100% had the right sign. So rev-vdW-DF2 missed our pass mark (0.2 eV and 25%, with differences under 50% off and 85% right in sign). Trends between faces are barely tested. No measured case had a halogen, a precursor or a large ligand, or was on Mo or a compound.", "In all 26 whole reactions that were checked against tabulated enthalpies (of metal halides, carbonyls and RuO₄), all four methods put the way from the gaseous precursor to the film too far uphill, by a mean 1.6 to 1.9 eV a molecule (47% to 57% of the mean size). Their spread doesn't show this error, and how it's shared among the steps is unknown.", "That check is of clean faces. Among spectators only two values were checked, water's binding among O on Ru and CO's barrier to burning among O on Rh (with 0.44 of a layer, against the measured 0.5), and the mean absolute error was 0.18 eV (20% of the mean size) in rev-vdW-DF2, 0.33 (37%) in r²SCAN+rVV10, 0.18 (21%) in optB88-vdW and 0.27 (30%) in RPBE. These are too few for a pass.", "A lower arrangement may exist. A fragment that is no step's reactant has seldom had such a start.", "Of 161 random states and tops on covered faces, a search twice as long from another seed found one lower by over 0.1 eV for 29 (18%), by 1.12 eV at most, and only a higher one for 25. It found one for 1 of the 2 that had none.", "In 14 random cases with no spin in the narrower cells, VASP's r²SCAN+rVV10 gave the saddles' heights over their two ends within 0.008 eV of this program's on average (1.0% of their mean size), and 0.04 eV at worst."], "search": "The learned potential PET-MAD relaxed 64 starts, and then 48 changes to the lowest. Another learned potential relaxed the lowest again. DFT relaxed 4 of the proposed structures.", "reaction": "Ni(solid) + HCl(g) → NiCl* + 0.5 H2(g)", "its_energy_eV": {"covered": {"rev-vdW-DF2": -1.21, "r²SCAN+rVV10": -1.56, "optB88-vdW": -1.27, "RPBE": -0.46, "range": "1.10 eV, 98% of their mean size (0.35 eV without RPBE)", "signs": "agree"}, "clean": {"rev-vdW-DF2": -1.35, "r²SCAN+rVV10": -1.45, "optB88-vdW": -1.34, "RPBE": -1.02}}, "rise_from_the_clean_face_eV": {"rev-vdW-DF2": 0.14, "r²SCAN+rVV10": -0.11, "optB88-vdW": 0.06, "RPBE": 0.56, "range": "0.67 eV, 308% of their mean size (0.25 eV without RPBE)", "signs": "differ"}, "in_rev-vdW-DF2": {"bonded": "Ni to 3 Ni and 1 Si; Cl to 1 Ni; Ni to a spectator's N", "bonded_on_the_clean_face": "Ni to 2 Ni and 2 Si; Cl to 2 Ni", "bonds_to_the_slab_Å": {"Ni1–Si(s)": [2.29], "Ni1–Ni(s)": [2.32, 2.37, 2.77], "Cl2–Ni(s)": [2.25]}, "own_bonds_Å": {"Ni1–Cl2": 2.18}, "bader_charge_e": -0.25, "bader_charges_e": {"Ni1": 0.28, "Cl2": -0.54}, "work_function_eV": {"the_layer_alone": 3.63, "with_it": 3.75}, "wavenumbers_cm-1": "114 126 155 201 244 361", "to_the_nearest_spectators_Å": ["Ni1–N(l) 1.88", "Ni1–H(l) 2.72", "Cl2–H(l) 2.74"], "structure_Å": "Ni1 0.00 0.00 1.27; Cl2 -1.40 1.30 2.31; Ni(s) -0.80 -0.81 -1.25; Si(s) 0.76 0.79 -0.74; Ni(s) -1.54 1.34 0.06; Ni(s) 1.33 -1.49 0.09; N(l) 1.18 -1.27 2.00; H(l) -2.12 -1.32 2.35; H(l) -3.80 2.60 2.60"}, "run_times": ["a search for a fragment's layers with the learned potential PET-MAD (144 atoms): 4,009 s on 16 vCPUs (AMD EPYC).", "anneals by molecular dynamics, and relaxations with a learned potential, and not DFT (108 atoms): 67 s on one shared H100.", "relaxations with a learned potential, and not DFT, 2 runs (108 to 110 atoms): 2 s each on one shared H100.", "rev-vdW-DF2 relaxation of a slab in our DFT code, 9 runs (108 to 110 atoms): 84 to 434 s each on 16 vCPUs (AMD EPYC, Intel Xeon).", "rev-vdW-DF2 single point on a slab in our DFT code, with a search for lower electronic states, 3 runs (108 to 110 atoms): 29 to 1,280 s each on 16 vCPUs (AMD EPYC, Intel Xeon).", "a search for a fragment's poses with the learned potential PET-MAD (74 atoms): 105 s on 16 vCPUs (AMD EPYC).", "a search for a fragment's poses among spectators with the learned potential PET-MAD (110 atoms): 560 s on 16 vCPUs (Intel Xeon).", "r²SCAN+rVV10 single point on a slab in our DFT code, with a search for lower electronic states, 2 runs (108 to 110 atoms): 175 to 266 s each on 16 vCPUs (AMD EPYC, Intel Xeon).", "optB88-vdW single point on a slab in our DFT code, with a search for lower electronic states, 2 runs (108 to 110 atoms): 49 to 62 s each on 16 vCPUs (AMD EPYC).", "RPBE single point on a slab in our DFT code, with a search for lower electronic states, 2 runs (108 to 110 atoms): 42 to 99 s each on 16 vCPUs (AMD EPYC, Intel Xeon).", "rev-vdW-DF2 single point on a slab in our DFT code, with a search for lower electronic states (110 atoms): 293 s on 32 vCPUs (AMD EPYC).", "rev-vdW-DF2 force constants of an adsorbate by finite differences in our DFT code (110 atoms): 158 s on 16 vCPUs (AMD EPYC)."]}